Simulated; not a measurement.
{"formula": "Zr2BSe", "space_group": "R-3m", "property": "plasma frequency and Fermi velocity", "method": {"name": "r²SCAN", "program": "The DFT code and BoltzTraP2 26.3.1", "known_error": "In our tests on 28 metals, its plasma frequencies missed the measured ones by 13% in the median and were mostly too high, most of all in the magnets Fe and FeSn, at 1.7 and 2.6 times the measured."}, "notes": ["BoltzTraP2 interpolated the bands from 290 irreducible k-points. The sums over the Fermi surface are at 300 K, without spin–orbit coupling. The plasma frequency is Drude's, unscreened. All electrons are taken to have one mean free path λ, which isn't calculated. Correlations that make electrons heavier are left out."], "values": {"plasma_frequency_eV": 4.43, "rms_fermi_velocity_1e5_m_per_s": 6.44, "resistivity_times_mean_free_path_1e-16_ohm_m2": 16.1, "lowest_plasma_frequency_eV": 1.81, "highest_plasma_frequency_eV": 5.28, "resistivity_times_mean_free_path_along_best_axis_1e-16_ohm_m2": 11.4, "resistivity_times_mean_free_path_along_worst_axis_1e-16_ohm_m2": 91.0}, "structure": {"cell": {"a": 3.585, "c": 19.005}, "sites": [["Zr", "6c", 0, 0, 0.2665], ["B", "3a", 0, 0, 0], ["Se", "3b", 0, 0, 0.5]], "relaxed_in": "r²SCAN", "starting_structure": "a calculated one from the Alexandria database"}, "ground_state": {"method": "r²SCAN", "program": "dft", "energy_above_hull_meV_per_atom": 44, "magnetic_order": "none"}, "notes_on_the_results": {"notes": ["The plasma frequency is 5.28 eV in the ab plane and 1.81 along c, with a root mean square of 4.43. On their own k-mesh, these sums have 0.32 states per eV and atom at the Fermi level.", "The resistivity times λ is 11.4 × 10⁻¹⁶ Ω m² in the ab plane and 91.0 along c, with a harmonic mean of 16.1.", "The remaining notes are on the crystal's structure and ground state.", "The crystal lies 44 meV per atom above another structure of this formula, one from our own calculations in space group P6_3/mmc."]}, "run_times": {"this_property": ["r²SCAN single point with band energies, 3 runs (4 atoms, 722 k-points): from 9 s (bands at 132 k-points) to 15 s (bands at 320 k-points) on 4 vCPUs (AMD EPYC), summing to 36 s.", "BoltzTraP2, band interpolation and Boltzmann transport, 2 runs (4 atoms, 4 bands): 4 s (132 irreducible k-points) and 4 s (290 irreducible k-points) on 4 vCPUs (AMD EPYC).", "Together these used 2.9 vCPU-minutes."]}}